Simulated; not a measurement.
{"formula": "SrZnO2", "space_group": "Pnma", "property": "self-trapping of a carrier as a small polaron", "of": {"carrier": "hole"}, "method": {"name": "r²SCAN supercell at one k-point, searched from several distortions in PBEsol, with the carrier's self-interaction avoided by taking its energy from an orbital of the distorted, neutral cell and its forces from a run with a twentieth of it, and corrected for the cell's size", "program": "VASP 6.6.1, with our DFT code for the permittivities, and pydefect 0.10.1 for the correction", "known_error": "In 34 cases in oxides and halides, of which only three were free holes, it agreed with measurement on whether a carrier traps itself."}, "notes": ["The remaining notes are on the crystal's structure and ground state.", "The gap in r²SCAN is typically 20 to 30% too narrow, by our tests."], "caution": "Some of these results are doubtful; see the notes after them.", "values": {"trapping_energy_eV": null}, "structure": {"cell": {"a": 5.818, "b": 3.337, "c": 11.331}, "sites": [["Sr", "4c", 0.1924, 0.25, 0.131], ["Zn", "4c", 0.2934, 0.25, 0.8688], ["O", "4c", 0.0489, 0.25, 0.7418], ["O", "4c", 0.2619, 0.25, 0.4585]], "relaxed_in": "r²SCAN", "starting_structure": "a measured one from the Crystallography Open Database"}, "ground_state": {"method": "r²SCAN", "program": "our DFT code", "energy_above_hull_meV_per_atom": 0, "magnetic_order": "none"}, "notes_on_the_results": {"notes": ["The supercell has 96 atoms, and its images lie 11.6 Å apart. In that cell, at one mean-value k-point, away from Γ, VASP relaxed four starting distortions with PBEsol, and then with r²SCAN the two lowest that stayed localised. In r²SCAN, at that k-point, the undistorted cell's highest filled orbital is 75% on O and 24% on Zn, counting only what lies within spheres about the atoms. The hole's level is the energy of the highest filled orbital of the distorted, neutral cell.", "The numbers below aren't settled, and the hole may not be trapped at all, since it is spread over many atoms, and bound only by the correction for the cell's size.", "The hole traps itself, and gains 0.21 eV over a free one at the valence-band top. Its level lies 0.65 eV above that edge, and the distortion costs 0.44 eV of that. In this small cell the hole is on the verge of spreading out, so these numbers are for the lowest-energy structure in which it stayed localised. The true polaron may be a little wider, with a slightly different energy, and its level's depth is less certain than usual.", "12% of its orbital is on one O, with 30% in all on three more O, up to 5.8 Å away. The first O's 2 bonds to Zn, of 1.95 to 2.03 Å, shorten by 0.01 Å, and its 4 bonds to Sr, of 2.57 to 2.61 Å, lengthen by 0.03 Å.", "These energies already include pydefect's correction for the cell's small size, mostly for the ions' polarisation beyond it. It lowers the hole's energy by 0.30 eV and deepens its level by 0.59 eV, but those parts depend on the supercell, and only the totals belong to the crystal. The correction uses a high-frequency permittivity of 3.8 to 4.0 by axis, and a static permittivity of 12.0 to 15.2 by axis.", "Other starting structures left the hole on and around one O (one with 4 Sr and 2 Zn neighbours) but with another distortion, 0.00 eV higher (too little to tell which is truly lower). The valence-band top is mixed with Zn's 3d levels, which r²SCAN puts too high. That favours a free hole, so the trapping energy may be too low.", "Hopping barrier: not settled, since at a hop's midpoint the carrier spreads too far for this cell to show whether it is still bound.", "The remaining notes are on the crystal's structure and ground state.", "Learned potentials relaxed some other structures of this formula and put them higher, and DFT didn't calculate them, so one may still be lower."]}, "run_times": {"this_property": ["Our DFT code, r²SCAN single point (16 atoms, 40 k-points): 11 s on 4 vCPUs (Intel Xeon 6975P-C).", "Our DFT code, r²SCAN DFPT Γ-point phonons, permittivity and Born charges with their ground state (16 atoms, 64 k-points, further k-points of its own for the field's response): 5 s on one H100 GPU.", "pydefect, finite-size charge corrections, 10 runs: 2 to 4 s each on 4 vCPUs, summing to 29 s."]}}